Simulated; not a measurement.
{"formula": "DyCuSn", "space_group": "P6_3mc", "property": "orbital make-up of the electronic states", "method": {"name": "r²SCAN, with Löwdin's projections of the states", "program": "our DFT code", "known_error": "In our tests on 61 crystals, our DFT code and VASP agreed within 0.05 eV on a centre and 1 point on a share nine times in ten, but another choice of orbitals often changes a share by 10 to 60% of itself, and typically moves a centre by 0.1 eV, or by 0.3 for an early metal's d and 0.7 for a metal's p."}, "notes": ["Our DFT code projects the states on free atoms' orbitals, made orthogonal by Löwdin's method, and our own script averages over energy, so counts and shares are approximate.", "A shell's centre is the mean energy of the middle 80% of its filled states, over all its element's atoms, and its marks are the means around their 10% and 90% points. Its count includes its share of the bonds, so a formally empty shell has one too.", "Energies are from the Fermi level, and states are counted down to −12 eV, or −17 for Dy 5d, Sn 5s and Sn 5p. A shell may have gaps between its marks, so its centre is a mean and needn't be a level. Weight in a distant band can pull a mark far out, and the centre too.", "Densities of states are of both spins, and are converged to about 5%, except beside narrow peaks and in dips. Those at the Fermi level are averaged over about 0.1 eV, so beside a steep edge they take in its tail.", "The rest of the states lies in shells that aren't named, such as most elements' outer s, or in no orbital, as between the atoms. Most metals' empty p shells aren't projected on, so their neighbours' counts and shares take in part of that weight.", "The d shell of Dy is wide enough to take in part of the neighbours' states, so its weight in the filled states and at the Fermi level can be too high.", "These states are calculated without spin–orbit coupling, which would split Sn 5p.", "The remaining notes are on the crystal's structure and ground state.", "Dy is calculated as trivalent, with its 4f electrons held in the core, so their moment and levels are left out. Its PAW file is pslibrary's, regenerated with an added f projector that was set by agreement with VASP.", "The ground state's values with spin–orbit coupling are our DFT code's without it, plus the changes that VASP finds in r²SCAN, since our DFT code can't add it with our PAW files that hold 4f electrons in the core."], "structure": {"cell": {"a": 4.503, "c": 7.277}, "sites": [["Dy", "2a", 0, 0, 0], ["Cu", "2b", "1/3", "2/3", 0.1739], ["Sn", "2b", "1/3", "2/3", 0.7693]], "relaxed_in": "r²SCAN", "starting_structure": "a calculated one from the Materials Project"}, "values": {"filled_shells": {"Dy 5d": {"electrons_per_atom": 2.3, "centre_eV": -2.68, "lower_mark_eV": -6.8, "upper_mark_eV": -0.8}, "Cu 3d": {"electrons_per_atom": 9.7, "centre_eV": -3.45, "lower_mark_eV": -4.0, "upper_mark_eV": -2.7}, "Sn 5s": {"electrons_per_atom": 1.3, "centre_eV": -8.03, "lower_mark_eV": -9.1, "upper_mark_eV": -4.5}, "Sn 5p": {"electrons_per_atom": 3.3, "centre_eV": -2.71, "lower_mark_eV": -4.9, "upper_mark_eV": -1.1}}, "states_at_the_fermi_level_per_eV_per_atom": 0.12, "mean_states_per_eV_per_atom_in_ranges_from_the_fermi_level": {"−1.5 to 0 eV": 0.46, "−0.3 to 0 eV": 0.069, "0 to 0.3 eV": 0.2, "0 to 1.5 eV": 0.39}, "shares_at_the_fermi_level_percent": {"Dy 5d": 60, "Sn 5p": 20, "Cu 3d": 10, "Sn 5s": 1, "the rest": 9}, "states_at_the_fermi_level_per_eV_per_atom_of_its_element": {"Dy 5d": 0.21, "Cu 3d": 0.037, "Sn 5s": 0.002, "Sn 5p": 0.071}}, "ground_state": {"method": "r²SCAN", "program": "our DFT code", "energy_above_hull_meV_per_atom": 0, "magnetic_order_without_4f_moments": "none"}, "notes_on_the_results": {"notes": ["Within 1.5 eV of the Fermi level the density of states, per eV and atom and averaged over about 0.1 eV, is highest (1.20) at −1.40 eV. It stays above half of that from −1.78 to −1.02 eV, which reaches beyond those 1.5 eV. Within 1.5 eV of the Fermi level it is lowest (0.059) at −0.20 eV."]}, "run_times": {"this_property": ["Our DFT code, r²SCAN single point with density of states (6 atoms, 405 k-points, 2,601-point k-mesh for the density of states): 47 s on 4 vCPUs (AMD EPYC)."]}}